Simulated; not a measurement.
{"material": "amorphous Ge₃₀Se₃₆Te₃₄", "nominal_atomic_percent": {"Ge": 30.0, "Se": 36.0, "Te": 34.0}, "how_its_cells_were_made": "A learned potential (a NEP) cooled 6 melts of about 100 atoms (starting temperature 1200 K) at 0.7 K/ps, under 0.3 GPa, and another, PET-MAD, annealed them. VASP, in r²SCAN+rVV10 without spin, then relaxed each glass's atoms and volume at 0 K. The melts were cooled under a load, which was chosen to bring six trial glasses near their measured densities. So fast a quench leaves more disorder than a real glass has, and the composition may really crystallise or unmix.", "cell": "Number 1 of 6. One cell's values scatter about the glass's.", "atoms_in_the_cell": {"Ge": 30, "Se": 36, "Te": 34}, "structure": {"method": "A learned potential's quench, last relaxed in r²SCAN+rVV10 by our DFT code.", "cubic_cell_side_angstrom": 14.873, "positions_angstrom": {"Ge": [[9.83, 3.99, 6.15], [0.74, 9.91, 0.28], [4.29, 10.42, 0.42], [9.0, 2.27, 0.34], [5.54, 3.35, 11.72], [13.18, 4.86, 14.77], [2.88, 1.37, 9.43], [6.45, 14.19, 4.63], [8.76, 1.96, 3.44], [10.18, 1.34, 8.62], [7.42, 10.09, 13.69], [1.46, 9.61, 2.56], [1.74, 3.57, 0.71], [4.2, 6.15, 7.23], [13.78, 12.57, 1.47], [13.8, 11.29, 8.75], [1.57, 4.46, 7.5], [0.92, 0.62, 2.42], [12.48, 9.2, 2.5], [4.75, 13.29, 8.52], [2.72, 0.16, 5.3], [4.67, 11.44, 11.82], [9.1, 2.42, 11.93], [7.01, 6.2, 9.48], [4.69, 4.37, 0.3], [2.48, 12.57, 9.21], [10.06, 11.31, 12.12], [4.56, 0.12, 2.09], [6.47, 9.05, 6.39], [10.54, 12.64, 8.71]], "Se": [[5.6, 2.51, 13.94], [3.55, 3.65, 2.27], [4.39, 12.46, 13.99], [1.8, 14.42, 10.53], [6.17, 13.14, 2.56], [0.7, 12.3, 14.83], [5.99, 12.95, 10.55], [3.57, 10.73, 2.68], [6.2, 4.95, 7.65], [1.03, 2.24, 8.18], [13.57, 14.71, 2.42], [2.67, 10.77, 10.75], [8.53, 2.62, 7.55], [12.72, 13.33, 9.51], [0.94, 11.87, 7.53], [8.4, 4.17, 4.26], [8.94, 14.28, 9.24], [14.69, 4.5, 1.72], [10.66, 1.94, 1.99], [9.4, 0.67, 13.52], [3.25, 2.98, 11.09], [7.12, 2.0, 10.61], [11.07, 2.26, 10.59], [3.22, 4.52, 5.79], [8.72, 0.05, 4.88], [2.37, 13.75, 3.08], [4.78, 0.78, 8.13], [9.8, 10.7, 9.83], [5.89, 5.71, 11.6], [5.73, 9.34, 12.18], [2.71, 4.93, 13.91], [7.09, 2.04, 1.74], [4.98, 1.2, 4.44], [6.52, 9.79, 0.99], [4.22, 8.19, 6.0], [1.5, 1.25, 0.18]], "Te": [[2.54, 6.14, 9.22], [11.9, 2.71, 5.22], [14.25, 6.43, 12.87], [14.24, 5.39, 6.33], [9.07, 9.94, 5.04], [12.25, 12.65, 12.61], [10.2, 10.53, 2.57], [12.27, 6.8, 3.53], [7.76, 7.34, 4.62], [2.73, 8.76, 13.99], [14.24, 10.92, 3.65], [14.17, 4.69, 10.7], [11.37, 12.5, 0.4], [14.86, 2.54, 12.29], [9.54, 5.67, 9.83], [10.92, 12.28, 6.17], [1.07, 2.17, 4.42], [0.67, 7.78, 6.09], [13.99, 9.7, 10.77], [8.08, 12.55, 13.33], [1.65, 7.22, 3.42], [6.77, 8.7, 8.97], [12.41, 0.99, 7.32], [5.98, 12.29, 6.44], [11.1, 5.92, 1.18], [10.3, 6.3, 7.32], [9.68, 8.93, 13.21], [13.85, 7.76, 8.79], [12.53, 2.57, 13.72], [13.27, 8.85, 14.86], [12.33, 9.88, 7.1], [9.0, 4.41, 13.67], [6.28, 6.33, 0.74], [5.24, 7.07, 3.33]]}}, "density": {"method": "The volume that VASP's r²SCAN+rVV10 gave after the learned potential's quench.", "known_error": "It was about 4% under the measured density in 32 chalcogenide glasses and films.", "g_per_cm3": 4.72}, "thermal_conductivity": {"method": "Calculated by the harmonic theory of Allen and Feldman, in r²SCAN+rVV10 without spin, by our plane-wave PAW DFT code. That relaxed the cell's atoms again at its volume, to 0.003 eV/Å, and found its force constants by perturbation theory, at 300 eV and Γ. They were interpolated to 4×4×4 wavevectors, with the long-ranged forces of the Born charges. A mode's diffusivity sums its couplings to the others by the heat flux, and we gave that sum's delta function a Gaussian's standard deviation of 0.35 meV, which is four spacings of the lower half of the modes. The modes have Bose–Einstein statistics, and the structure is frozen at every temperature. Anharmonicity, the long free paths of sound waves, any electrons' heat and a film's interfaces are left out.", "known_error": "It usually reads low, and it failed its check on changes. For about 35 chalcogenide glasses and films at room temperature, it gave a median of about 0.75 of the measured value, and 0.6 to 1.15 for eight in ten. Most bulk selenides read about 0.7, as did Ge₂Sb₂Te₅, the best-measured film, while one laboratory's films and two Te-rich glasses mostly read high. It followed the changes among bulk Ge–Ga–Se glasses, but among like tellurides it did worse than assuming none. Other temperatures are unchecked, and many such glasses soften or crystallise below 600 K.", "at_300_k_w_per_m_k": 0.124, "along_x_y_and_z_at_300_k_w_per_m_k": [0.128, 0.111, 0.134], "by_temperature_w_per_m_k": {"100 K": 0.114, "150 K": 0.12, "200 K": 0.122, "250 K": 0.124, "300 K": 0.124, "400 K": 0.125, "500 K": 0.125, "600 K": 0.126}}, "dielectric_response": {"method": "Perturbation theory in r²SCAN+rVV10 by our DFT code, on one shifted k-point, with the ions' part from the harmonic modes at Γ. One soft mode can dominate that part in a cell.", "known_error": "These weren't checked against measurements, and defect levels in a quenched cell's gap can inflate them. In 99 chalcogenide cells the electronic constant was a median 6% above that of a method in VASP, and the static one 9%. In this cell, the program warned that the k-points may be too few for this response.", "electronic_dielectric_constant": 9.95, "static_dielectric_constant": 17.0, "mean_born_charges_e": {"Ge": 2.25, "Se": -1.53, "Te": -0.36}}, "run_times": ["r²SCAN+rVV10 relaxation, perturbation theory with a field and Allen–Feldman sums in our DFT code (100 atoms): 2,875 s on 16 vCPUs (AMD EPYC)."]}